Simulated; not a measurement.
{"formula": "GaSb", "space_group": "F-43m", "property": "a dopant's or impurity's charge states, levels and formation energy", "of": {"defect": "interstitial Cu"}, "series": ["Guests between the atoms in GaSb (F-43m)", "Cu between the atoms in different crystals"], "results": {"r²SCAN+rVV10": {"method": {"name": "r²SCAN+rVV10 supercell at one k-point, searched from several starting structures in PBEsol, corrected for its size, and set against HSE06's band edges, with the energies of the states that are stable or nearly so from a larger supercell of 128 atoms at four k-points", "program": "VASP 6.6.1 for the supercells and the alignment of the band edges, and our DFT code for the host's permittivities, gap in HSE06 and competing phases, with our own scripts for the search, the relaxations and the size correction", "known_error": "As it's run here, against 10 measured levels of interstitials (all in Si or Ge), this method was 0.08 eV off on average, or 7% of the gap (18% at worst), where guessing mid-gap is 27% off. Any that it didn't find in the gap (2) count as at its edge. That passed our mark. The tests of the method as it's run here weren't blind: the calculation, and our rules for which values count, were refined after results on those cases had been seen, though nothing was fitted to them. Formation energies were checked only for 8 interstitial 3d metals in Si, and were 0.43 eV (16%) from measured ones on average, and mostly too low.", "formation_energies": "They are VASP's, all lowered by 0.01 eV, which is our DFT code's difference from it on single points at a charge of +1, each with its own elements. That is because VASP's PAW files here are lighter."}, "values": {"host_band_gap_in_HSE06_eV": 0.88, "stable_charges": [1, -1], "transition_levels": [{"charges": "+1/-1", "above_valence_band_eV": 0.62, "below_conduction_band_eV": 0.25}], "formation_energy_with_fermi_level_at_valence_band_top_eV": {"+1": 1.06, "-1": 2.31}, "formation_energy_with_fermi_level_in_mid_gap_eV": 1.5, "growth_for_these_energies": {"favours_the_defect": "most", "chemical_potentials_from_elements_at_0_K_eV": {"Cu": -0.02}, "in_equilibrium_with": ["elemental Sb", "solid Cu₅Ga (structure by analogy)"]}}, "bader_charges": {"method": "Bader's partition of r²SCAN+rVV10's density in our DFT code, on VASP's structures and spins, in units of e. They are usually much smaller than formal charges.", "by_the_cell's_charge": {"+1": {"guest": 0.09, "nearest_neighbours": [{"element": "Ga", "count": 3, "mean_charge": 0.34, "in_the_perfect_crystal": 0.37}, {"element": "Sb", "count": 3, "mean_charge": -0.36, "in_the_perfect_crystal": -0.37}]}, "−1": {"guest": -0.07, "nearest_neighbours": [{"element": "Ga", "count": 1, "mean_charge": 0.2, "in_the_perfect_crystal": 0.37}, {"element": "Sb", "count": 4, "mean_charge": -0.32, "in_the_perfect_crystal": -0.37}]}}}, "second_code": {"method": "Our DFT code repeated the stable states in r²SCAN+rVV10 as single points on VASP's structures and spins, with its own PAW files and its own energies of the elements. It then searched each for a lower electronic state, with the spin free and the atoms held. The structures, the band edges, any change in a larger supercell and any hydrogen-like estimate are taken from the first calculation, so those aren't checked.", "levels_above_valence_band": {"(+1/−1)": {"VASP_eV": 0.62, "dft_eV": 0.64, "difference_as_percent_of_the_gap": 1.9}}, "formation_energy_from_the_elements_in_mid_gap": {"VASP_eV": 1.49, "dft_eV": 1.49, "difference_as_percent": -0.4}, "search_by_charge": {"+1": "It found no state more than 0.05 eV lower.", "−1": "It found no state more than 0.05 eV lower."}}}, "HSE06": {"method": {"name": "HSE06 supercell at one k-point, with the atoms relaxed from where r²SCAN+rVV10 left them after a search in PBEsol, and corrected for its size, with r²SCAN+rVV10's changes of energy in a larger supercell of 128 atoms at four k-points", "program": "Our DFT code, after the semilocal runs in VASP 6.6.1, with our own scripts for the search, the relaxations and the size correction", "known_error": "As it's run here, against 9 measured levels of interstitials (all in Si or Ge), this method was 0.13 eV off on average, or 12% of the gap (28% at worst), where guessing mid-gap is 26% off. Any that it didn't find in the gap (2) count as at its edge. That missed our pass mark, since it lacked over a fifth of the levels. It gave no value for 1 more. The tests of the method as it's run here weren't blind: the calculation, and our rules for which values count, were refined after results on those cases had been seen, though nothing was fitted to them."}, "values": {"host_band_gap_eV": 0.88, "stable_charges": [1, -1], "transition_levels": [{"charges": "+1/-1", "above_valence_band_eV": 0.69, "below_conduction_band_eV": 0.19}]}}, "DD-RSH-CAM": {"method": {"name": "DD-RSH-CAM supercell at one k-point, with the atoms relaxed from where r²SCAN+rVV10 left them after a search in PBEsol, and corrected for its size, with r²SCAN+rVV10's changes of energy in a larger supercell of 128 atoms at four k-points", "program": "Our DFT code, after the semilocal runs in VASP 6.6.1, with our own scripts for the search, the relaxations and the size correction", "known_error": "As it's run here, against 9 measured levels of interstitials (all in Si or Ge), this method was 0.23 eV off on average, or 20% of the gap (54% at worst), and mostly too high, where guessing mid-gap is 26% off. Any that it didn't find in the gap (2) count as at its edge. That missed our pass mark, since it lacked over a fifth of the levels. It gave no value for 1 more. The tests of the method as it's run here weren't blind: the calculation, and our rules for which values count, were refined after results on those cases had been seen, though nothing was fitted to them."}, "values": {"host_band_gap_eV": 1.01, "stable_charges": [1, -1], "transition_levels": [{"charges": "+1/-1", "above_valence_band_eV": 0.75, "below_conduction_band_eV": 0.27}]}}}, "agreement": "The functionals r²SCAN+rVV10, HSE06 and DD-RSH-CAM agree that this defect can turn positive (a donor level) or negative (an acceptor level), and that it is stable at a charge of +1 and −1. A level counts here however deep it is, and needn't dope the crystal. The one level that can be compared is (+1/−1): r²SCAN+rVV10, HSE06 and DD-RSH-CAM put it 70%, 78% and 74% of the way up their gaps, and differ by 8% of the gap. These results aren't independent: the hybrids start from r²SCAN+rVV10's structures and spins, or from each other's, and try no other charge, and r²SCAN+rVV10 takes HSE06's band edges.", "formation_energy_from_the_elements_in_mid_gap": {"about": "The guest comes from its element at 0 K, and any atom that it replaces returns to its own, so no compound limits their chemical potentials. The Fermi level is in the middle of HSE06's gap, and each method has its own lowest charge there. The elements have r²SCAN's structures and magnetic orders in each method, but for weak moments and moves worth under 0.05 eV, and any change that r²SCAN found in a larger supercell is added in each. Unless it's noted otherwise, the r²SCAN and rev-vdW-DF2 values are VASP's, shifted by our DFT code's difference from it on single points in r²SCAN. The HSE06 value comes from the same code and supercells as its levels, with no dispersion forces. The rev-vdW-DF2 value comes from single points in VASP on r²SCAN's structures and spins, at each charge within 0.5 eV of the lowest in r²SCAN. HSE06's and rev-vdW-DF2's formation energies haven't been checked against measurements.", "r²SCAN+rVV10": {"program": "VASP, shifted towards our DFT code", "charge": 1, "energy_eV": 1.49}, "HSE06": {"program": "our DFT code", "charge": 1, "energy_eV": 1.3, "by_charge_with_fermi_level_at_valence_band_top_eV": {"+1": 0.86, "−1": 2.25}}, "rev-vdW-DF2": {"program": "VASP, shifted towards our DFT code", "charge": 1, "energy_eV": 1.46}, "agreement": {"on_the_sign": "they agree", "spread_eV": 0.19, "spread_as_percent_of_the_mean_size": 13}}, "explaining_quantities": {"about": "These are for the first supercell, and the charges that came out stable, except those whose energy is only an estimate. Each functional relaxes from the last one's structure, and stops once it's predicted to gain under 8 meV more (16 in r²SCAN, after its first step), so distances may be a few hundredths of an Å off its own minimum, or still the last one's. One k-point can split bonds that should be equal, by as much as 6% for a soft centre in a narrow gap, and so a splitting of that size doesn't show a real distortion. A guest's move off its site may be false too. Orbitals are Kohn–Sham ones at the supercell's one k-point, which misses the band edges, and count from that functional's own valence-band top with no correction for the cell's charge, so they aren't transition levels. The nearest atoms needn't all be bonded.", "host_band_edges_on_r²SCAN+rVV10's_structure_with_the_mean_potentials_aligned": {"r²SCAN+rVV10": {"valence_band_top_eV": 0.0, "conduction_band_bottom_eV": 0.5}, "HSE06": {"valence_band_top_eV": -0.2, "conduction_band_bottom_eV": 0.67}}, "host_static_permittivity_in_r²SCAN_principal_values": [16.3, 16.3, 16.3], "r²SCAN+rVV10": {"moments_and_shares": "within VASP's atomic spheres", "by_charge": {"+1": {"no_atom_moved_in_this_functional": true, "nearest_atoms_Å": {"Ga": [2.56, 2.59, 2.59], "Sb": [2.63, 2.64, 2.64]}, "largest_move_of_a_host_atom_Å": 0.12, "the_cell's_moment_μB": 0, "highest_filled_orbital": {"eV": -0.16, "percent_on_the_guest": 1}, "lowest_empty_orbital": {"eV": 1.09, "percent_on_the_guest": 8}}, "-1": {"nearest_atoms_Å": {"Ga": [2.41], "Sb": [2.5, 2.57, 2.6, 2.6]}, "largest_move_of_a_host_atom_Å": 2.42, "the_cell's_moment_μB": 0, "highest_filled_orbital": {"eV": -0.02, "percent_on_the_guest": 8}, "lowest_empty_orbital": {"eV": 1.17, "percent_on_the_guest": 1}}}}, "HSE06": {"moments_and_shares": "Hirshfeld's and Voronoi's, in our DFT code", "by_charge": {"+1": {"nearest_atoms_Å": {"Ga": [2.57, 2.6, 2.6], "Sb": [2.64, 2.64, 2.64]}, "largest_move_of_a_host_atom_Å": 0.12, "the_cell's_moment_μB": 0, "highest_filled_orbital": {"eV": -0.23, "percent_on_the_guest": 1}, "lowest_empty_orbital": {"eV": 1.51, "percent_on_the_guest": 7}}, "-1": {"nearest_atoms_Å": {"Ga": [2.43], "Sb": [2.5, 2.59, 2.61, 2.62]}, "largest_move_of_a_host_atom_Å": 2.4, "the_cell's_moment_μB": 0, "highest_filled_orbital": {"eV": -0.04, "percent_on_the_guest": 8}, "lowest_empty_orbital": {"eV": 1.57, "percent_on_the_guest": 1}}}}, "DD-RSH-CAM": {"moments_and_shares": "Hirshfeld's and Voronoi's, in our DFT code", "by_charge": {"+1": {"nearest_atoms_Å": {"Ga": [2.58, 2.61, 2.61], "Sb": [2.64, 2.65, 2.65]}, "largest_move_of_a_host_atom_Å": 0.13, "the_cell's_moment_μB": 0, "highest_filled_orbital": {"eV": -0.2, "percent_on_the_guest": 1}, "lowest_empty_orbital": {"eV": 1.51, "percent_on_the_guest": 8}}, "-1": {"nearest_atoms_Å": {"Ga": [2.44], "Sb": [2.5, 2.59, 2.62, 2.62]}, "largest_move_of_a_host_atom_Å": 2.41, "the_cell's_moment_μB": 0, "highest_filled_orbital": {"eV": -0.02, "percent_on_the_guest": 6}, "lowest_empty_orbital": {"eV": 1.57, "percent_on_the_guest": 1}}}}}, "structure": {"host": {"relaxed_in": "r²SCAN+rVV10", "relaxed_by": "our DFT code", "cell": {"a": 6.105}, "sites": [["Ga", "4a", 0, 0, 0], ["Sb", "4c", 0.25, 0.25, 0.25]], "starting_structure": "a calculated one from the Materials Project"}, "defect_in_r²SCAN+rVV10": {"supercell_vectors_Å": [[9.157, 0.0, -9.157], [0.0, 9.157, -9.157], [9.157, 9.157, 0.0]], "the_16_nearest_atoms_from_the_guest_by_charge_Å": {"+1": [["Ga", -0.81, -2.28, 0.81], ["Ga", 2.32, 0.82, 0.81], ["Ga", -0.81, 0.83, -2.31], ["Sb", -2.41, -0.73, -0.76], ["Sb", 0.77, 2.41, -0.76], ["Sb", 0.77, -0.74, 2.41], ["Ga", 2.25, -2.23, -2.25], ["Sb", 0.72, -3.76, -0.74], ["Sb", 0.73, -0.72, -3.79], ["Sb", 3.8, -0.73, -0.73], ["Sb", -2.28, 2.3, 2.29], ["Ga", -0.79, 0.81, 3.88], ["Ga", -0.79, 3.88, 0.8], ["Ga", -3.88, 0.83, 0.8], ["Sb", -2.35, -3.77, 2.34], ["Sb", 3.8, 2.37, 2.35]], "-1": [["Ga", 1.37, -1.42, 1.38], ["Sb", -1.43, 1.49, -1.4], ["Sb", 1.43, 1.56, 1.45], ["Sb", 1.51, -1.44, -1.54], ["Sb", -1.55, -1.44, 1.52], ["Ga", -3.0, 0.1, -2.98], ["Ga", -0.04, 3.04, -2.99], ["Ga", 0.03, -3.02, -3.03], ["Ga", -3.01, 3.04, -0.01], ["Ga", -3.05, -3.02, 0.04], ["Ga", 3.03, 0.11, 3.06], ["Ga", 3.05, 3.07, 0.02], ["Ga", 3.08, 0.03, -3.05], ["Ga", 0.01, 3.07, 3.06], ["Ga", 3.08, -3.06, -0.07], ["Ga", -3.06, 0.03, 3.09]]}}}, "notes": {"on all the methods": ["Charges from +3 to −1 were calculated, in a supercell of 54 atoms whose images lie 12.9 Å apart. There, at one mean-value k-point, away from Γ, VASP relaxed 57 defect structures with PBEsol, and then, with r²SCAN+rVV10, the best at each charge that the defect held. A relaxation stops, often at its first step in the second functional, once it is predicted to gain under 4 meV more in the first or 8 meV in the second (16 after its first step), and that gain is counted. One that runs out of steps may have up to 50 meV left. The size correction (after Kumagai and Oba) uses a static permittivity of 16.3. Across a direct gap of only 0.53 eV that permittivity may be too large, and so the correction too small. Of the structures in PBEsol, 36 began from random places, at charges of +1, 0 and −1. Where PBEsol left other forms near the best there, the lowest few were relaxed in r²SCAN+rVV10 too. Last, six in PBEsol began from the best structure of a nearby charge. That stage, with its finds carried to nearby charges, lowered the first supercell's own state by 0.91 eV at −1.", "Only its likeliest places and some random ones were calculated, so a lower one may have been missed.", "A guest that takes a host atom's site, and leaves that atom between the others, can count as this defect too, but the search often misses such forms. The values aren't compared with those of the two as separate defects, which may cost less.", "At a charge of −1 it has in effect taken one Ga's site in the first supercell, so the atom without a site is the host's.", "Only the nearest neighbours are listed, so longer bonds may be left out.", "Every value leaves out spin–orbit coupling, which in r²SCAN+rVV10 narrows the host's gap by 0.22 eV (42%).", "The host was relaxed with its symmetry kept. On a coarser k-mesh that both codes took, VASP's gap with the supercell's PAW files differs from our DFT code's in HSE06 by +0.007 eV (+0.8%), and in DD-RSH-CAM by +0.060 eV (+5.9%). The conduction-band bottom is set by our DFT code's gap, so depths below it from VASP's cells would change by as much against VASP's own.", "DD-RSH-CAM's share of exact exchange comes from the electronic permittivity in r²SCAN, and wasn't made self-consistent. Fitted to the screening in the random-phase approximation on r²SCAN's bands, its inverse range is 1.16 Å⁻¹.", "The search can still miss a lower structure. In 91 settled defects of a random sample, twelve further random starting structures at each charge that they held lowered the least energy at some Fermi level by over 0.1 eV in 11, in r²SCAN's first supercell. The median of those falls was 0.4 eV (17% of the gap), and the largest 1.9 eV. Counting unstable charges too, 27 of 424 states fell by over 0.1 eV. This record's values include no such further random structures.", "To scale any error here, 0.1 eV is 11% of this crystal's gap in HSE06. The tests and other runs of ours that the methods' notes cite mostly used earlier builds of the programs."], "on r²SCAN+rVV10": ["Aligned by the mean electrostatic potential, HSE06's valence-band top lies 0.20 eV below r²SCAN+rVV10's, and its conduction-band bottom 0.18 eV above r²SCAN+rVV10's, whose gap is 0.50 eV with the supercell's settings. Unless it is said below, a deep level stays put while those edges move, so its depth changes by that edge's shift.", "With r²SCAN+rVV10, VASP also relaxed the states that are stable or nearly so in a larger supercell, of 128 atoms whose images lie 17.3 Å apart, and corrected them likewise. That changed their energies by +0.07 eV at +1, +0.03 eV at 0 and +0.04 eV at −1. In that cell they and the perfect crystal were last relaxed with four k-points in place of one, which by itself changed their energies by up to 0.03 eV, except that a state with a trapped or a widely spread carrier kept one, and takes that change from a state without it. The results include those changes, while the structures are the first cell's. Any other charge takes the change of the nearest one that was repeated. Counting from the valence-band top, the first cell alone gave (+1/−1) at 0.64 eV.", "The level (+1/−1) takes more than one electron at once (negative U), and there the charge 0 lies 0.25 eV higher by a hydrogen-like estimate.", "At a charge of +1, it has 3 Ga at 2.56 to 2.59 Å and 3 Sb at 2.63 Å. At a charge of −1, it has 1 Ga at 2.41 Å and 4 Sb at 2.50 to 2.60 Å, and one Ga atom has moved 2.4 Å away from it.", "From its element at 0 K, whatever else that would form, it costs 0.02 eV less.", "Where Cu has a partly filled d or f shell, its levels are less sure, since r²SCAN misplaces such a shell.", "The chemical potentials rest on energies at 0 K in r²SCAN+rVV10, by our DFT code, of the elements, the host and any competing phases, each relaxed within its symmetry and searched for lower magnetic states in small cells. Those phases were picked from lists of known and predicted crystals by earlier calculations and learned potentials' estimates, so one may have been missed. Unmeasured cells that seem to be only the host with a little of the guest weren't counted.", "The potentials depend on a compound of which our lists have no measured structure. If it isn't really so stable, the defect would usually cost less."], "on HSE06": ["Our DFT code then relaxed the perfect cell and three of the defect's structures in HSE06, on the same lattice but without dispersion forces. The perfect cell's atoms hardly moved. The valence-band top is the perfect cell's highest level, moved by HSE06's step from its k-point to the true top, and the gap of 0.9 eV is HSE06's by our DFT code.", "At each structure's end our DFT code searched for a lower electronic state, with the net spin free. The atoms were held in that search, so it can miss a state that is lower only once they have moved. For the states that count it found none more than 0.03 eV lower.", "With r²SCAN+rVV10, VASP also relaxed the states that are stable or nearly so in a larger supercell, of 128 atoms whose images lie 17.3 Å apart, and corrected them likewise. That changed their energies by +0.07 eV at +1, +0.03 eV at 0 and +0.04 eV at −1. In that cell they and the perfect crystal were last relaxed with four k-points in place of one, which by itself changed their energies by up to 0.03 eV, except that a state with a trapped or a widely spread carrier kept one, and takes that change from a state without it. HSE06 wasn't run in that cell, and its energies at those charges are given the same changes. Any other charge takes the change of the nearest one that was repeated.", "As the Fermi level rises through the gap, the defect's charge goes from +1 to −1. (+1/−1) lies 0.69 eV above the valence-band top and 0.19 eV below the conduction-band bottom. It takes more than one electron at once (negative U), and there the charge 0 lies 0.18 eV higher by a hydrogen-like estimate.", "Counting from the valence-band top, the study from r²SCAN+rVV10's energies, in the same gap, has (+1/−1) at 0.63 eV.", "At a charge of +1, it has 3 Ga at 2.57 to 2.60 Å and 3 Sb at 2.64 Å. At a charge of −1, it has 1 Ga at 2.43 Å and 4 Sb at 2.50 to 2.62 Å, and one Ga atom has moved 2.4 Å away from it.", "The defect's own relaxation in HSE06 gained 0.01 eV at +1, 0.01 eV at 0 and 0.01 eV at −1.", "Where Cu has a partly filled d or f shell, its levels are less sure, since its starting structures and spins come from semilocal functionals, and a hybrid too can misplace such a shell."], "on DD-RSH-CAM": ["Our DFT code then relaxed the perfect cell and three of the defect's structures in DD-RSH-CAM, on the same lattice but without dispersion forces. The perfect cell's atoms hardly moved. The valence-band top is the perfect cell's highest level, moved by DD-RSH-CAM's step from its k-point to the true top, and the gap of 1.0 eV is DD-RSH-CAM's by our DFT code. DD-RSH-CAM's share of exact exchange falls from 100% at short range to 7% at long range, which is the inverse of the crystal's electronic permittivity, and is half way between at 0.4 Å.", "At each structure's end our DFT code searched for a lower electronic state, with the net spin free. The atoms were held in that search, so it can miss a state that is lower only once they have moved. For the states that count it found none more than 0.03 eV lower.", "With r²SCAN+rVV10, VASP also relaxed the states that are stable or nearly so in a larger supercell, of 128 atoms whose images lie 17.3 Å apart, and corrected them likewise. That changed their energies by +0.07 eV at +1, +0.03 eV at 0 and +0.04 eV at −1. In that cell they and the perfect crystal were last relaxed with four k-points in place of one, which by itself changed their energies by up to 0.03 eV, except that a state with a trapped or a widely spread carrier kept one, and takes that change from a state without it. DD-RSH-CAM wasn't run in that cell, and its energies at those charges are given the same changes. Any other charge takes the change of the nearest one that was repeated.", "As the Fermi level rises through the gap, the defect's charge goes from +1 to −1. (+1/−1) lies 0.75 eV above the valence-band top and 0.27 eV below the conduction-band bottom. It takes more than one electron at once (negative U), and there the charge 0 lies 0.24 eV higher.", "Counting from the valence-band top, the study from r²SCAN+rVV10's energies, in HSE06's gap of 0.9 eV, has (+1/−1) at 0.63 eV. That puts (+1/−1) 0.25 eV below HSE06's conduction-band bottom.", "At a charge of +1, it has 3 Ga at 2.58 to 2.61 Å and 3 Sb at 2.65 Å. At a charge of −1, it has 1 Ga at 2.44 Å and 4 Sb at 2.50 to 2.62 Å, and one Ga atom has moved 2.4 Å away from it.", "The defect's own relaxation in DD-RSH-CAM gained 0.02 eV at +1, 0.02 eV at 0 and 0.03 eV at −1.", "The following capture's numbers are only for information, and aren't settled, since one of its two states isn't counted as stable. At a charge of 0 the defect can capture an electron from the conduction-band bottom, which frees 0.51 eV. The atoms then rearrange, by 28.0 amu^½ Å in mass-weighted distance, and give 0.85 eV to phonons, which is more than that, so it gives off no light. An atom moves by 1.5 Å or more, even to the nearest copy of the final structure. Any error in DD-RSH-CAM's gap passes into these energies. So this capture's relaxation probably includes a step from one well to another, which one pair of parabolas doesn't describe, and no phonon energy, Huang–Rhys factor, barrier or width is given. This capture is at the level (0/−1), 0.50 eV above the valence-band top and 0.51 eV below the conduction-band bottom. That isn't among the levels above, since the state at a charge of 0 misses being stable by 0.24 eV where it comes nearest. In that state, with one unpaired electron, it has 4 Ga at 2.64 to 2.71 Å and 5 Sb at 2.86 to 3.17 Å. The guest has a host atom's site at a charge of −1 but not at 0, so the zero-phonon line and any relaxation energy include that rearrangement, which a capture may not bring about.", "Where Cu has a partly filled d or f shell, its levels are less sure, since its starting structures and spins come from semilocal functionals, and a hybrid too can misplace such a shell."]}, "run_times": ["HSE06 single point, with a search for lower states, in our DFT code (54 atoms): 275 s on 8 vCPUs (AMD EPYC).", "HSE06 relaxation, with a search for lower states, in our DFT code, 4 runs (54 to 55 atoms): 132 to 823 s each on 8 vCPUs (AMD EPYC, Intel Xeon).", "HSE06 band edges of the host in our DFT code (2 atoms): 5 s on 16 vCPUs (AMD EPYC).", "DD-RSH-CAM single point, with a search for lower states, in our DFT code, 2 runs (54 to 55 atoms): 234 to 374 s each on 8 vCPUs (AMD EPYC).", "DD-RSH-CAM relaxation, with a search for lower states, in our DFT code, 5 runs (54 to 55 atoms): 316 to 1,015 s each on 8 vCPUs (AMD EPYC, Intel Xeon).", "DD-RSH-CAM band edges of the host in our DFT code (2 atoms): 7 s on 16 vCPUs (AMD EPYC).", "HSE06 single point of a reference in our DFT code (1 atoms): 14 s on 8 vCPUs (AMD EPYC).", "r²SCAN+rVV10 single point, with a search for lower states, in our DFT code, 3 runs (54 to 55 atoms): 81 to 114 s each on 8 vCPUs (AMD EPYC, Intel Xeon).", "r²SCAN+rVV10 single point of a reference in our DFT code (1 atoms): 3 s on 8 vCPUs (AMD EPYC)."]}